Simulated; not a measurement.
{"formula": "Sc5Ga3", "space_group": "C2/m", "property": "surface energy and work function", "of": {"face": "(1 1 0)", "terminations": ["2 Sc, with Sc at 0.55 Å beneath it as cut", "Sc2Ga2, with 2 Sc at 1.66 Å beneath it as cut"]}, "method": {"name": "r²SCAN on a slab", "program": "dft", "known_error": "In our r²SCAN tests on four faces of Fe and Ni, work functions were 0.25 to 1.0 eV too low, and Fe's mean surface energy matched measurement; other magnets' are untested."}, "notes": ["The slab was started in the crystal's magnetic order, and no other was tried at the face.", "The surface stress is rough: in our test on one face of a metal, it went from 0.8 to 1.9 N/m with the mesh and the thickness.", "The cut breaks 22.9 Sc–Sc (3.32 to 3.64 Å) and 16.7 Sc–Ga (2.80 to 2.99 Å) bonds per nm², for the two new faces together.", "The slab's two sides differ, so its energy and stress are their means, and any pair of numbers is in the order of the terminations.", "The slab is bare and stoichiometric. A learned potential (PET-OMat) chose its cut and starting positions, from which r²SCAN relaxed it, with its middle held. A reconstruction may have been missed, and no other thickness was tried."], "caution": "The crystal's structure or ground state is in some doubt; see the notes after the results.", "values": {"mean_surface_energy_J_per_m2": 1.39, "work_function_eV": [3.29, 3.66], "mean_tensile_surface_stress_averaged_over_directions_N_per_m": 0.7, "outer_atoms_move_out_from_slab_middle_A": [{"Sc": -0.23}, {"Sc": -0.03, "Ga": -0.03}]}, "structure": {"cell": {"a": 8.053, "b": 13.935, "c": 5.958, "beta": 91.52}, "sites": [["Sc", "4g", 0, 0.1499, 0], ["Sc", "4h", 0, 0.1825, 0.5], ["Sc", "4i", 0.2667, 0, 0.2634], ["Sc", "8j", 0.1236, 0.3798, 0.2415], ["Ga", "4i", 0.0943, 0, 0.6961], ["Ga", "8j", 0.2, 0.2989, 0.783]], "relaxed_in": "r²SCAN", "starting_structure": "a calculated one from the Materials Project", "slab": {"atoms": 32, "thickness_A": 13.9, "surface_cell": {"a": 5.96, "b": 8.05, "gamma": 89.2}}}, "ground_state": {"method": "r²SCAN", "program": "dft", "energy_above_hull_meV_per_atom": 9, "magnetic_order": "ferromagnetic", "kind_of_order_is_decided_in_this_method": false}, "notes_on_the_results": {"notes": ["The remaining notes are on the crystal's structure and ground state.", "The magnetic order is undecided, since a rougher run with opposed spins, which are slight within the atomic spheres, ended near or below parallel spins and wasn't followed up. DFT often gives a metal weak moments that the real one lacks, so this one's may not be real."]}, "run_times": {"this_property": ["The learned potential PET-OMat, first guess at the structure, which DFT may not use (16 atoms): 8 s on 4 vCPUs (Intel Xeon).", "The learned potential PET-OMat, screening and relaxations of candidate slabs, 4 runs (at most 96 atoms): from 50 s (1 face) to 4.4 min (15 faces) on 16 vCPUs (Intel Xeon), summing to 7.5 min.", "r²SCAN relaxation in a fixed cell, 3 runs (spin-polarised, cell with vacuum, 5 steps): from 3.3 min (32 atoms, 35 k-points) to 11 min (80 atoms, 12 k-points) on 16 vCPUs (AMD EPYC), summing to 21 min.", "r²SCAN single point, 8 runs (spin-polarised): from 3.2 min (32 atoms, 70 k-points, cell with vacuum) to 30 min (16 atoms, 648 k-points) on 16 vCPUs (AMD EPYC), summing to 73 min.", "Together these used 27 vCPU-hours.", "These runs were for 3 cuts of its faces together."]}}